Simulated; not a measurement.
{"formula": "Ba2Bi2O5", "space_group": "P2_1/c", "property": "point defect", "of": {"defect": "Ba on Bi's site"}, "method": {"name": "r²SCAN supercell at one k-point, searched from several starting structures in PBEsol, relaxed in VASP, given its energies by single points in our DFT code, corrected for its size, and set against HSE06's band edges, with VASP's changes of energy in a larger supercell of 108 atoms", "program": "VASP 6.6.1 for the supercells' structures, with our DFT code for their energies, our DFT code for the band edges and the permittivity, and pydefect 0.10.1 for the correction", "known_error": "This sort of defect wasn't checked systematically, but donors' levels deeper than 0.1 eV were 0.4 eV from measured ones on average, and anion vacancies' 0.6 eV; formation energies were 0.5 eV off for Schottky and Frenkel pairs, nearly all in halides, and a like calculation of neutral oxygen vacancies was 0.8 eV off; those tests had no larger supercell. All those tests but the oxygen vacancies' had VASP's energies for the supercells, and not our DFT code's. The cells weren't relaxed again in our DFT code, which would usually change the energies only slightly."}, "notes": ["Charges from +1 to −1 were calculated, in a supercell of 54 atoms whose images lie 9.7 Å apart. There, at one mean-value k-point, away from Γ, VASP relaxed 13 defect structures with PBEsol, and then, with r²SCAN, the best at each charge that the defect held. A relaxation stops, often at its first step in the second functional, once it is predicted to gain under 4 meV more in the first or 8 meV in the second, and that gain is counted. One that runs out of steps may have up to 50 meV left. The size correction (after Kumagai and Oba) uses a static permittivity of 16 to 69 by axis.", "This Ba has no valence electron left to give once the defect's charge is −1, so at +1 the further holes are on the host's atoms, some of which may have formed a new bond. Only the nearest neighbours are listed, so longer bonds may be left out. In such a compound of Bi, HSE06's gap may be too wide as well as too narrow, and the levels' depths err with it. The edges' error also passes into the formation energies of charged states, and of those with a shallow or localised carrier.", "The remaining notes are on the crystal's structure and ground state.", "With spin–orbit coupling a gap in r²SCAN is usually too narrow, so it needn't be nearer the real one than the gap without."], "caution": "Some of these results are doubtful; see the notes after them.", "structure": {"cell": {"a": 7.415, "b": 7.543, "c": 6.167, "beta": 100.4}, "sites": [["Ba", "4e", 0.3664, 0.0759, 0.2243], ["Bi", "4e", 0.1293, 0.6199, 0.2298], ["O", "2a", 0, 0, 0], ["O", "4e", 0.3089, 0.7313, 0.961], ["O", "4e", 0.3138, 0.0874, 0.7567]], "relaxed_in": "r²SCAN", "starting_structure": "a calculated one from the Materials Project"}, "values": {"host_band_gap_eV": 2.94, "stable_charges": [1, -1], "further_charges_may_be_stable": true, "transition_levels": [{"charges": "+1/-1", "above_valence_band_eV": 0.65, "below_conduction_band_eV": 2.29}], "formation_energy_with_fermi_level_at_valence_band_top_eV": {"+1": 0.68, "-1": 1.97}, "formation_energy_with_fermi_level_in_mid_gap_eV": 0.5, "growth_for_these_energies": {"favours_the_defect": "most", "chemical_potentials_from_elements_at_0_K_eV": {"Ba": -4.33, "Bi": -1.86}, "in_equilibrium_with": ["solid Ba₃Bi₂O₆ (structure by analogy)", "solid Ba₃Bi₂O₇ (structure by analogy)"]}, "opposite_growth": {"chemical_potentials_from_elements_at_0_K_eV": {"Ba": -3.73, "Bi": 0.0}, "in_equilibrium_with": ["elemental Bi", "solid BaBi₂O₄ (structure by analogy)"], "adds_to_formation_energy_eV": 1.25}}, "ground_state": {"method": "r²SCAN", "program": "our DFT code", "energy_above_hull_meV_per_atom": 0, "magnetic_order": "none"}, "notes_on_the_results": {"notes": ["Aligned by the mean electrostatic potential, HSE06's valence-band top lies 0.47 eV below r²SCAN's, and its conduction-band bottom 0.16 eV above r²SCAN's, whose gap is 2.31 eV with the supercell's settings. These values leave out spin–orbit coupling, which narrows the ground state's gap by 0.12 eV. Unless it is said below, a deep level stays put while those edges move, so its depth changes by that edge's shift.", "The formation energies and levels are from single points in our DFT code with r²SCAN, at the same k-point, on the structures that VASP relaxed: the perfect cell's and the defect's at charges of +1 and −1, and also as the trapped hole distorts it. The elements' energies are our DFT code's too, as the chemical potentials are. The structures, the spins, the orbitals that decide which states count, the changes in the larger supercell and the relaxation that follows a capture are VASP's. So are r²SCAN's own gap and band edges above.", "With r²SCAN, VASP also relaxed the states that are stable or nearly so in a larger supercell, of 108 atoms whose images lie 12.9 Å apart, and corrected them likewise. That changed their energies by −0.08 eV at +1, +0.11 eV at 0 with the hole trapped and +0.08 eV at −1. The results include those changes, while the structures, the relaxation that follows a capture and any other state's energy are the first cell's. Counting from the valence-band top, the first cell alone gave (+1/0) unsettled at 0.49 eV; (0/−1) at 0.64 eV.", "The level (+1/−1) takes more than one electron at once, but there the charge 0 lies 0.03 eV higher with its hole self-trapped (and its self-interaction taken out), so near that a negative U isn't shown.", "At a charge of −1, it has 5 O at 2.53 to 2.83 Å, where Bi had 4 O at 2.06 to 2.45 Å, and lies 0.5 Å off the site. At a charge of +1, it has 5 O at 2.57 to 2.77 Å, where Bi had 4 O at 2.06 to 2.45 Å, and lies 0.7 Å off the site, and one O atom has moved 1.2 Å off its site.", "The following capture's numbers are only for information, and aren't settled, since one of its two states is never stable. At a charge of 0 the defect can capture an electron from the conduction-band bottom, which frees 2.32 eV. The atoms then move, by 4.3 amu^½ Å in mass-weighted distance, and give 0.78 eV to phonons, so the emission peaks at 1.54 eV. Of that relaxation, 0.33 eV is the correction for the cell's size, mostly for the ions' polarisation beyond it. The motion and its forces are only those within the cell. By the forces that set off that motion, the phonons' mean energy is 31 meV, and so the Huang–Rhys factor is 25. That makes the band 0.36 eV wide at half its height in the cold, and 0.50 eV at 300 K. The two states' parabolas cross 0.77 eV up, which is the classical barrier to capture without light. Any error in HSE06's gap passes into these energies. This capture is at the level (0/−1), 0.61 eV above the valence-band top and 2.32 eV below the conduction-band bottom. That isn't among the levels above, since the state at a charge of 0 misses being stable by 0.03 eV where it comes nearest. In that state the hole traps itself. 79% of its orbital is on one O. The O's 5 bonds to Ba, of 2.51 to 3.11 Å, lengthen by between 0.10 and 0.17 Å.", "With the Fermi level at the valence-band top, the formation energy is 1.36 eV at a charge of 0. By these runs that charge is never stable.", "O₂ is taken as no richer than at 1000 K and 1 bar, and all else is at 0 K. With the Fermi level less than 0.97 eV below the conduction-band bottom its energy is below zero, so it would form until it had pushed the Fermi level back.", "The remaining notes are on the crystal's structure and ground state.", "Learned potentials relaxed some other structures of this formula and put them higher, and DFT didn't calculate them, so one may still be lower.", "Without spin–orbit coupling, a wide gap in r²SCAN of an oxide of Bi is typically within about 10% of the measured edge of absorption."]}, "run_times": {"this_property": ["Our DFT code, r²SCAN single point, 5 runs: from 12 s (18 atoms, 36 k-points) to 32 s (54 atoms, 1 k-point, charged cell) on 4 vCPUs, summing to 1.8 min.", "Our DFT code, HSE06 single point with band energies (18 atoms, 36 k-points, bands at 6 k-points): 2.6 min on 16 vCPUs (AMD EPYC).", "Our DFT code, r²SCAN single point with band energies, 2 runs (18 atoms, 60 k-points): 18 s (bands at 13 k-points) and 21 s (bands at 4 k-points) on 4 vCPUs.", "Our DFT code, r²SCAN DFPT Γ-point phonons, permittivity and Born charges with their ground state (18 atoms, 48 k-points, further k-points of its own for the field's response): 74 s on 16 vCPUs (AMD EPYC).", "Our DFT code, r²SCAN DFPT Γ-point phonons with their ground state (18 atoms, 160 k-points): 1.9 min on 16 vCPUs (AMD EPYC).", "pydefect, finite-size charge corrections, 23 runs: 2 to 5 s each on 4 vCPUs (AMD EPYC), summing to 72 s.", "Its runs, timed or not, include those on the perfect crystal, and any on an element, but not those behind its hull of competing phases."]}}